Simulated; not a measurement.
{"material": "amorphous C₅₃Si₄₇ at 2.746 g/cm³", "nominal_atomic_percent": {"C": 53.0, "Si": 47.0}, "how_its_cells_were_made": "Learned potentials (NEPs) cooled 6 melts of about 100 atoms (starting temperature 3700 to 4000 K) at 8.5 to 32 K/ps, at the stated density. Of several coolings of each, the amorphous one of lowest energy was annealed by the learned potential PET-MAD. The amorphous ones were 1 from NEP89 and 4 from the NEP fitted to PBEsol. VASP, in r²SCAN+rVV10 without spin, then relaxed each glass's atoms at 0 K. Springs hindered gas molecules from forming while it was hot. The density is an input. So fast a quench leaves far more dangling bonds than a real film has, and the composition may really crystallise or unmix.", "remarks": ["Some of these results are doubtful; see the notes after them."], "cell": "Number 1 of 5. One cell's values scatter about the glass's.", "atoms_in_the_cell": {"C": 53, "Si": 47}, "structure": {"method": "A learned potential's quench, last relaxed in r²SCAN+rVV10 by our DFT code.", "cubic_cell_side_angstrom": 10.577, "positions_angstrom": {"C": [[4.57, 4.4, 6.97], [8.03, 0.89, 4.87], [9.56, 0.58, 2.36], [10.39, 2.86, 6.09], [9.52, 1.07, 1.09], [2.87, 3.72, 10.4], [9.1, 5.64, 6.31], [10.48, 10.25, 9.19], [4.11, 6.07, 9.39], [6.32, 0.95, 1.05], [8.39, 8.48, 7.56], [4.1, 0.02, 6.28], [7.41, 8.46, 10.4], [0.09, 6.38, 0.62], [8.22, 4.62, 1.33], [3.96, 0.4, 4.95], [5.11, 8.37, 4.92], [5.45, 8.69, 8.33], [3.8, 9.7, 2.24], [9.87, 8.26, 4.71], [3.22, 7.43, 6.84], [0.81, 9.52, 6.64], [1.86, 1.01, 0.33], [7.53, 0.6, 9.04], [3.39, 7.2, 1.39], [2.07, 1.78, 7.88], [6.7, 0.38, 2.09], [5.4, 2.97, 4.38], [7.51, 6.63, 3.52], [4.38, 5.86, 4.27], [3.73, 2.34, 2.36], [2.54, 8.85, 9.42], [6.09, 3.44, 9.63], [0.93, 6.34, 9.93], [1.99, 7.89, 4.1], [10.52, 3.31, 9.75], [9.02, 0.52, 5.77], [10.5, 5.36, 3.68], [0.88, 9.16, 1.55], [6.46, 7.59, 0.5], [9.81, 1.45, 6.67], [2.48, 3.34, 4.99], [7.57, 3.69, 2.44], [9.21, 3.41, 8.94], [0.44, 7.15, 8.59], [7.95, 3.78, 3.77], [5.31, 4.93, 1.56], [4.39, 0.94, 9.28], [0.73, 3.37, 2.1], [7.0, 5.76, 8.56], [8.8, 8.72, 0.01], [7.42, 3.09, 6.84], [1.67, 4.83, 7.59]], "Si": [[4.25, 9.59, 9.52], [2.57, 3.72, 1.74], [0.93, 9.31, 4.76], [8.37, 1.91, 7.98], [3.44, 5.66, 7.66], [4.62, 4.49, 10.37], [2.77, 1.97, 9.69], [3.46, 7.3, 5.0], [0.34, 2.23, 0.62], [7.79, 4.34, 9.91], [1.31, 4.5, 9.44], [6.05, 1.56, 9.87], [5.61, 3.27, 2.51], [4.61, 8.8, 6.69], [5.71, 6.96, 9.25], [4.27, 4.26, 5.2], [0.53, 6.82, 4.68], [2.73, 7.06, 10.24], [9.12, 3.94, 6.99], [8.01, 10.45, 3.27], [9.75, 8.51, 8.88], [2.37, 8.39, 2.34], [6.16, 4.13, 7.82], [8.96, 0.1, 10.21], [1.61, 3.2, 6.68], [2.86, 0.79, 1.9], [4.73, 8.54, 0.98], [9.46, 9.25, 6.2], [7.74, 6.67, 7.07], [6.92, 6.02, 1.73], [1.3, 9.91, 10.41], [0.76, 0.08, 2.87], [0.61, 0.54, 7.64], [7.11, 9.36, 8.64], [3.72, 2.1, 4.22], [3.78, 1.22, 7.56], [0.72, 3.6, 4.09], [8.78, 5.34, 4.37], [7.13, 2.63, 5.04], [9.97, 7.97, 1.33], [4.64, 9.75, 3.84], [8.65, 8.14, 3.31], [6.11, 6.79, 4.79], [0.35, 6.07, 6.96], [1.79, 8.3, 7.75], [10.22, 4.95, 1.75], [3.85, 5.66, 2.41]]}}, "density": {"method": "It's an input.", "g_per_cm3": 2.75}, "pressure": {"method": "The static pressure at that density, in r²SCAN+rVV10 by our DFT code.", "known_error": "It was within 1.5 GPa of VASP's in 19 films. It depends on the quench, and isn't a prediction of a deposited film's stress.", "gpa": -6.7}, "thermal_conductivity": {"method": "Calculated by the harmonic theory of Allen and Feldman, in r²SCAN+rVV10 without spin, by our plane-wave PAW DFT code. That relaxed the cell's atoms again at its volume, to 0.003 eV/Å, and found its force constants by perturbation theory, at 500 eV and the k-point (¼, ¼, ¼). They were interpolated to 4×4×4 wavevectors. The long-ranged forces of the Born charges are left out in this cell, where the filled and empty levels at that k-point, which may be a defect's, lie within 0.5 eV, and the levels there are smeared by 0.05 eV. A mode's diffusivity sums its couplings to the others by the heat flux, and we gave that sum's delta function a Gaussian's standard deviation of 1.7 meV, which is four spacings of the lower half of the modes. The modes have Bose–Einstein statistics, and the structure is frozen at every temperature. Anharmonicity, the long free paths of sound waves, any electrons' heat and a film's interfaces are left out.", "known_error": "It failed its check, and can read far too low. For 17 films of silicon nitride, silicon and carbon at room temperature, it gave a median 0.7 of the measured value, and 0.4 to 1.0 for eight in ten. It told them apart no better than one constant does. Hydrogenated silicon came out at a third of the measured value, and a bulk diamond-like carbon at under a tenth. Three carbon films read 0.8 to 1.5 at room temperature, and 0.4 to 0.9 at 100 K.", "cautions": ["Some of these results are doubtful; see the notes after them."], "at_300_k_w_per_m_k": 1.32, "along_x_y_and_z_at_300_k_w_per_m_k": [1.26, 1.29, 1.42], "by_temperature_w_per_m_k": {"100 K": 0.528, "150 K": 0.847, "200 K": 1.07, "250 K": 1.22, "300 K": 1.32, "400 K": 1.45, "500 K": 1.51, "600 K": 1.55}, "notes_on_the_results": {"cautions": ["In this cell, halving or doubling the Gaussian changes the value at 300 K by 11%.", "In this cell, halving or doubling the Gaussian changes the value at 100 K by 23%."]}}, "notes_on_the_results": {"remarks": ["1 of the 6 melts ended with crystallites or stacked layers, and is left out."]}, "run_times": ["r²SCAN+rVV10 relaxation, perturbation theory and Allen–Feldman sums in our DFT code (100 atoms): 443 s on 16 vCPUs (AMD EPYC)."]}